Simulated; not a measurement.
{"formula": "ReCl3", "space_group": "R-3m", "property": "relaxed structure and ground state", "method": {"name": "PBE+D3", "program": "dft", "in_general": "The crystal is relaxed with density functional theory in a plane-wave PAW code, using PBE+D3, with spin. That is PBE, a GGA functional, with the D3(BJ) correction for dispersion forces. DFT starts from a learned potential's guess (PET-MAD or PET-OMat) where that lies near the starting structure, and from the starting structure too where the guess goes far. A few collinear magnetic orders are tried wherever a moment survives, and the relaxation keeps the starting symmetry unless such an order lowers it. All this is at 0 K, for perfectly ordered crystals, without zero-point energy, spin–orbit coupling or a Hubbard U."}, "structure": {"cell": {"a": 10.227, "c": 20.533}, "sites": [["Re", "18h", 0.0793, 0.9207, 0.2743], ["Cl", "18h", 0.1058, 0.8942, 0.1667], ["Cl", "18h", 0.1056, 0.8944, 0.3882], ["Cl", "18h", 0.1571, 0.8429, 0.7234]], "relaxed_in": "PBE+D3", "starting_structure": "a measured one from the Crystallography Open Database", "before_relaxation": {"space_group": "R-3m", "cell": {"a": 10.33, "c": 20.36}, "sites": [["Re", "18h", 0.0803, 0.9197, 0.2738], ["Cl", "18h", 0.0957, 0.9043, 0.1622], ["Cl", "18h", 0.1041, 0.8959, 0.3898], ["Cl", "18h", 0.1585, 0.8415, 0.7213]]}}, "values": {"volume_Å3_per_atom": 25.83, "density_g_per_cm3": 4.7, "formation_energy_eV_per_atom": -0.766, "band_gap_eV": 0.91, "least_direct_gap_eV": 0.94, "magnetic_order": "none"}, "measured": ["Measured at an unlisted temperature: a = 10.330 Å and c = 20.360 Å (Cotton and Mague, Inorganic Chemistry 3, 1402, 1964; COD 4343759). The relaxed volume is 1.1% smaller. In the measured cell, the relaxed fractional coordinates put every atom within 0.21 Å of its measured place."], "notes_on_the_results": {"notes": ["Relaxed ReCl₃: space group R-3m, 24 atoms in the primitive cell, 25.83 Å³ per atom, 4.70 g/cm³", "Neighbours: Re has 5 Cl at 2.26 to 2.63 Å and 2 Re at 2.43 Å. Cl1 has 1 Re at 2.26 Å. Cl2 has 2 Re at 2.38 and 2.63 Å (103° apart). Cl3 has 2 Re at 2.41 Å (61° apart).", "The strongest bonds, judged by their lengths, form layers, and the shortest contact between those is Cl–Cl at 3.54 Å.", "DFT ends in this structure both from the starting structure and from a learned potential's guess.", "Formation energy: −0.766 eV per atom, from hcp Re (space group P6_3/mmc) and Cl₂ molecules.", "Magnetism: no moments. No lower state came from starting with parallel or opposed spins.", "Band gap (PBE+D3): 0.91 eV, indirect, from a point near k = (0.33, 0.33, 0.44) to the zone-boundary point k = (0, 0, 1.5). The least direct gap is 0.94 eV, at a point near k = (0.26, 0.48, 0.44). Here k is in the reciprocal axes of the conventional cell."]}, "run_times": {"this_calculation": ["PBE+D3 single point, 6 runs (24 atoms): from 7 s (3×3×3 k-mesh, light settings) to 33 s (3×3×3 k-mesh, spin-polarised, light settings) on 4 vCPUs (AMD EPYC), summing to 1.7 min.", "PBE+D3 relaxation, 3 runs (24 atoms): from 5 s (50 k-points, 2 steps) to 15 s (3×3×3 k-mesh, 9 steps) on 16 vCPUs, summing to 28 s.", "PBE+D3 relaxation, 2 runs (24 atoms, 3×3×3 k-mesh): 13 s (3 steps) and 17 s (7 steps) on 4 vCPUs (AMD EPYC).", "PBE+D3 single point with band energies, 2 runs (24 atoms, 50 k-points): 9 s (bands at 50 k-points) and 13 s (bands at 51 k-points) on 16 vCPUs (AMD EPYC).", "s-dftd3, D3 dispersion energies at several volumes (24 atoms): 1 s on 4 vCPUs (AMD EPYC).", "Together these used 22 vCPU-minutes."]}}